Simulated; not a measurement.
{"material": "amorphous Nb₀.₆Ta₀.₄O₂.₅ on 4H-SiC", "family": "amorphous insulators on GaN and silicon carbide", "design": {"channel": "4H-SiC", "host": "Nb", "guest": "Ta", "share": 0.4, "nitrogen": 0}, "what": "one cell of amorphous Nb₀.₆Ta₀.₄O₂.₅", "formula": "Nb17Ta11O70", "method": "Quenched from the melt with the learned potential PET-MAD, which also gave the vibrations, and relaxed with its cell in r²SCAN (our DFT code). The gap with vibrations is from one snapshot, so its difference from the gap at rest is noisy. A gap is at Γ. It passes over one filled level for every 20 anions, and up to as many empty ones that are spread over fewer than ten atoms. Our DFT code is version 0.2.0, and VASP is version 6.6.1, in our patched build r10. PET-MAD gives forces in two ways, as the gradient of its energy and by a quicker direct prediction, which needn't agree with it. This cell was quenched with the gradient, and the glasses in the method's own check against measurements with the direct forces. The optical permittivity is from r²SCAN in VASP.", "check_against_measurements": {"summary": "Barriers for holes were compared with 18 photoemission values from three groups, mostly of simple oxides on GaN. A change of insulator within one group's values was 0.63 eV off, against 1.03 eV for predicting no change, but among the metal oxides alone it was hardly better than predicting no change. Barriers for electrons failed the same check (1.6 eV off, no better than no change), and oxynitrides, the interface's own dipole and the other properties are unchecked.", "properties": {"barrier for holes": {"bar": "missed, with an error in a change of 0.63 eV, where 0.5 was allowed and predicting no change gives 1.03", "least_change_taken_as_resolved": "0.65 eV"}}, "failed": {"barrier for electrons": "an error in a change of 1.63 eV, against a bar of 0.50 and 1.60 for predicting no change"}}, "known_limit": "Against 12 measured cases on GaN and SiC, ten of this method's conduction edges were within about 0.8 eV, as often high as low. MgO's was about 3 eV too low, and that of an oxide of Al and Ti 1.5 eV too high. So a change in the barrier for electrons between insulators was no better than predicting none.", "caveats": ["By our own rule, a cell is partly crystallised if its cations' strongest Bragg peak is over half a perfect crystal's. Glassy ones have 0.15 to 0.4 of it, and some lie between.", "The hybrid's gaps of these glasses can miss those of real films by about 2 eV either way. Silica's is 9.9 eV against a measured 8.9 (Afanas'ev and Stesmans, 2000), and MgO's barriers on GaN are 2.3 eV for holes and 0.1 for electrons, against a measured 1.2 and 2.8 (Supardan and colleagues, 2019)."], "quench_ps": 13.8, "partly_crystallised": false, "density_g_cm3": 4.807, "optical_permittivity_zz": 4.05, "gap_ev": {"r2scan": 3.614, "hse06": 4.635, "dielectric_dependent_pbe0": 5.37, "dielectric_dependent_pbe0_with_vibrations": 5.08}, "cations": {"Nb": {"anions_around": 5.235, "median_bond_angstrom": 1.935}, "Ta": {"anions_around": 5.727, "median_bond_angstrom": 1.957}}, "largest_force_left_ev_angstrom": 0.028, "structure_from_learned_potential": {"lattice_angstrom": [[11.765, 0.0, 0.0], [0.0, 11.765, 0.0], [0.0, 0.0, 11.765]], "sites_fractional": [["O", 0.7391, 0.178, 0.7361], ["Nb", 0.541, 0.7143, 0.1496], ["Nb", 0.0894, 0.799, 0.0513], ["Nb", 0.0431, 0.6695, 0.3229], ["O", 0.6433, 0.9475, 0.7248], ["O", 0.45, 0.3788, 0.9059], ["O", 0.1988, 0.173, 0.0394], ["Nb", 0.0775, 0.9958, 0.814], ["Nb", 0.1746, 0.2426, 0.1657], ["O", 0.9418, 0.3174, 0.9531], ["O", 0.0501, 0.0982, 0.6518], ["O", 0.7588, 0.866, 0.3338], ["Nb", 0.9644, 0.012, 0.5573], ["Ta", 0.7751, 0.0418, 0.8018], ["O", 0.1794, 0.2559, 0.546], ["O", 0.0005, 0.53, 0.7925], ["O", 0.3134, 0.9393, 0.3645], ["O", 0.4114, 0.8622, 0.8214], ["Ta", 0.8423, 0.2595, 0.3975], ["O", 0.3251, 0.7282, 0.4967], ["Ta", 0.7334, 0.348, 0.6712], ["Nb", 0.481, 0.9524, 0.7154], ["O", 0.762, 0.2424, 0.0589], ["O", 0.2514, 0.7767, 0.9956], ["O", 0.5563, 0.9542, 0.3553], ["O", 0.8305, 0.3369, 0.2601], ["O", 0.0545, 0.8691, 0.7224], ["O", 0.5439, 0.1757, 0.9184], ["O", 0.3229, 0.2892, 0.7355], ["Nb", 0.9415, 0.386, 0.8085], ["O", 0.731, 0.4593, 0.0972], ["O", 0.4965, 0.7327, 0.994], ["Ta", 0.1672, 0.9543, 0.3154], ["O", 0.1411, 0.9031, 0.1677], ["O", 0.6911, 0.4982, 0.6349], ["O", 0.0667, 0.716, 0.902], ["Nb", 0.6956, 0.0007, 0.2587], ["O", 0.0803, 0.6828, 0.1602], ["O", 0.089, 0.3031, 0.782], ["O", 0.1053, 0.9416, 0.9517], ["O", 0.2137, 0.077, 0.7788], ["Ta", 0.799, 0.597, 0.1165], ["O", 0.4656, 0.5654, 0.5854], ["O", 0.8791, 0.7025, 0.7085], ["O", 0.4864, 0.5583, 0.1415], ["Nb", 0.4522, 0.8528, 0.4098], ["O", 0.7403, 0.7633, 0.5402], ["O", 0.4437, 0.9159, 0.5685], ["Nb", 0.1437, 0.3827, 0.4417], ["O", 0.8923, 0.121, 0.4811], ["O", 0.68, 0.6646, 0.227], ["O", 0.7157, 0.0279, 0.9492], ["O", 0.1655, 0.1107, 0.2701], ["O", 0.5698, 0.316, 0.6968], ["O", 0.1415, 0.7836, 0.3531], ["O", 0.4486, 0.1028, 0.7348], ["O", 0.8814, 0.6448, 0.255], ["O", 0.2876, 0.3717, 0.117], ["Nb", 0.3051, 0.6176, 0.597], ["O", 0.5238, 0.3204, 0.1078], ["O", 0.642, 0.8563, 0.1187], ["O", 0.8061, 0.9897, 0.1433], ["O", 0.9336, 0.5098, 0.0816], ["O", 0.2405, 0.4812, 0.5349], ["Ta", 0.3618, 0.7144, 0.9067], ["Ta", 0.7557, 0.8021, 0.698], ["Ta", 0.7796, 0.7128, 0.3777], ["O", 0.2208, 0.3325, 0.3242], ["O", 0.058, 0.9612, 0.4407], ["Nb", 0.8801, 0.356, 0.0992], ["O", 0.345, 0.564, 0.9677], ["O", 0.5469, 0.7339, 0.4527], ["Nb", 0.1854, 0.2186, 0.6991], ["O", 0.7559, 0.7041, 0.0091], ["Nb", 0.4105, 0.442, 0.054], ["O", 0.9299, 0.0632, 0.84], ["Nb", 0.6111, 0.2, 0.0614], ["O", 0.3308, 0.6608, 0.7556], ["O", 0.9886, 0.3232, 0.4279], ["Ta", 0.7741, 0.8782, 0.0233], ["O", 0.4439, 0.7778, 0.2501], ["O", 0.8994, 0.3309, 0.6619], ["O", 0.7956, 0.8617, 0.8526], ["O", 0.751, 0.1295, 0.3281], ["O", 0.9288, 0.8337, 0.0553], ["O", 0.742, 0.3146, 0.5031], ["O", 0.704, 0.5815, 0.4344], ["O", 0.584, 0.0836, 0.1637], ["O", 0.0254, 0.2967, 0.1603], ["O", 0.779, 0.4033, 0.8188], ["Ta", 0.6126, 0.6233, 0.5663], ["Ta", 0.469, 0.2609, 0.7996], ["Nb", 0.0342, 0.6887, 0.7524], ["O", 0.0897, 0.5309, 0.3748], ["O", 0.9314, 0.721, 0.4356], ["O", 0.8409, 0.9491, 0.6495], ["O", 0.6216, 0.7139, 0.7094], ["O", 0.1392, 0.6581, 0.643]]}, "structure_after_r2scan": {"lattice_angstrom": [[11.942, -0.249, 0.314], [-0.249, 11.615, 0.072], [0.314, 0.072, 11.693]], "sites_fractional": [["O", 0.7406, 0.1835, 0.7367], ["Nb", 0.5537, 0.7057, 0.1382], ["Nb", 0.0851, 0.7938, 0.0551], ["Nb", 0.0369, 0.6656, 0.3323], ["O", 0.641, 0.9476, 0.7293], ["O", 0.457, 0.379, 0.8938], ["O", 0.1735, 0.1652, 0.0306], ["Nb", 0.0602, 0.0107, 0.8254], ["Nb", 0.17, 0.2396, 0.1567], ["O", 0.9514, 0.325, 0.9474], ["O", 0.0477, 0.1119, 0.6545], ["O", 0.7619, 0.8671, 0.3349], ["Nb", 0.9751, 0.0128, 0.5629], ["Ta", 0.7681, 0.0463, 0.8038], ["O", 0.1918, 0.2521, 0.5367], ["O", 0.9946, 0.5445, 0.7847], ["O", 0.3218, 0.9315, 0.3506], ["O", 0.4065, 0.8547, 0.8182], ["Ta", 0.847, 0.2505, 0.3965], ["O", 0.3314, 0.7204, 0.4891], ["Ta", 0.7385, 0.3518, 0.6715], ["Nb", 0.4813, 0.9479, 0.7111], ["O", 0.7695, 0.2533, 0.0535], ["O", 0.2403, 0.7707, 0.9985], ["O", 0.5592, 0.948, 0.3495], ["O", 0.8417, 0.3337, 0.2615], ["O", 0.0447, 0.888, 0.7228], ["O", 0.5444, 0.174, 0.9081], ["O", 0.3283, 0.2909, 0.7314], ["Nb", 0.9432, 0.3946, 0.8026], ["O", 0.7454, 0.4665, 0.1176], ["O", 0.4855, 0.7418, 0.9985], ["Ta", 0.177, 0.9504, 0.3149], ["O", 0.1328, 0.9009, 0.1669], ["O", 0.688, 0.5007, 0.6442], ["O", 0.0634, 0.7261, 0.8971], ["Nb", 0.6987, 0.9948, 0.257], ["O", 0.0756, 0.6777, 0.1657], ["O", 0.0944, 0.3283, 0.7614], ["O", 0.0619, 0.94, 0.9626], ["O", 0.197, 0.0933, 0.7927], ["Ta", 0.8089, 0.6117, 0.1165], ["O", 0.4583, 0.5641, 0.5951], ["O", 0.8759, 0.7133, 0.7101], ["O", 0.5062, 0.5487, 0.1278], ["Nb", 0.4528, 0.8375, 0.405], ["O", 0.7393, 0.7651, 0.5447], ["O", 0.4475, 0.9097, 0.5663], ["Nb", 0.1414, 0.3798, 0.4411], ["O", 0.9047, 0.1092, 0.4735], ["O", 0.6885, 0.672, 0.2332], ["O", 0.7084, 0.0368, 0.9547], ["O", 0.1718, 0.1089, 0.2651], ["O", 0.5755, 0.3053, 0.6853], ["O", 0.1403, 0.7819, 0.3526], ["O", 0.4371, 0.0956, 0.7298], ["O", 0.88, 0.6296, 0.2656], ["O", 0.3015, 0.3485, 0.1071], ["Nb", 0.299, 0.6154, 0.6025], ["O", 0.5376, 0.3157, 0.0894], ["O", 0.6388, 0.8676, 0.1267], ["O", 0.8173, 0.9855, 0.1352], ["O", 0.9383, 0.5241, 0.0623], ["O", 0.2317, 0.4816, 0.5477], ["Ta", 0.356, 0.7079, 0.912], ["Ta", 0.7517, 0.8036, 0.6995], ["Ta", 0.7748, 0.7094, 0.3782], ["O", 0.2155, 0.3453, 0.315], ["O", 0.0825, 0.9654, 0.4537], ["Nb", 0.8889, 0.3668, 0.0968], ["O", 0.3515, 0.558, 0.9771], ["O", 0.5523, 0.7333, 0.4598], ["Nb", 0.1888, 0.2303, 0.6943], ["O", 0.7141, 0.6994, 0.0202], ["Nb", 0.4252, 0.4288, 0.0454], ["O", 0.9192, 0.0795, 0.8425], ["Nb", 0.6249, 0.193, 0.0471], ["O", 0.3209, 0.6491, 0.765], ["O", 0.9946, 0.3124, 0.4263], ["Ta", 0.7721, 0.8725, 0.0277], ["O", 0.4587, 0.7563, 0.2545], ["O", 0.9027, 0.3434, 0.6551], ["O", 0.7893, 0.8658, 0.8592], ["O", 0.7565, 0.1217, 0.3317], ["O", 0.9033, 0.7836, 0.0679], ["O", 0.7507, 0.3108, 0.5051], ["O", 0.6969, 0.5775, 0.4426], ["O", 0.5977, 0.0902, 0.1651], ["O", 0.0302, 0.3086, 0.1546], ["O", 0.7818, 0.4024, 0.8209], ["Ta", 0.6055, 0.6215, 0.5775], ["Ta", 0.47, 0.2529, 0.7914], ["Nb", 0.0308, 0.7062, 0.7487], ["O", 0.085, 0.5325, 0.3925], ["O", 0.9259, 0.7269, 0.4363], ["O", 0.84, 0.9549, 0.6557], ["O", 0.6153, 0.7118, 0.7199], ["O", 0.1436, 0.6804, 0.6419]]}, "run_times": ["r²SCAN and HSE06 on the channel's crystal in our DFT code (8 atoms): 8 s on 16 vCPUs (Intel Xeon).", "melt and quench of the insulator on the channel with PET-MAD, 10 runs (278 atoms): 1,050 to 1,854 s each on 16 vCPUs (AMD EPYC).", "r²SCAN relaxation of the stack in our DFT code, 10 runs (374 atoms): 316 to 872 s each on 16 vCPUs (Intel Xeon).", "melt, quench and vibrations of the glass with PET-MAD, on its energy's gradient, 6 runs (98 atoms): 3,064 to 4,422 s each on 4 vCPUs (AMD EPYC).", "r²SCAN relaxation of the glass in our DFT code, 6 runs (98 atoms): 240 to 503 s each on 16 vCPUs (AMD EPYC, Intel Xeon).", "levels of the glass in our DFT code, once with HSE06 and twice with dielectric-dependent PBE0, 6 runs (98 atoms): 241 to 470 s each on 16 vCPUs (AMD EPYC, Intel Xeon)."]}